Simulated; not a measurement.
{"formula": "CaPmReN4", "space_group": "P2_1/m", "property": "effective masses", "method": {"name": "r²SCAN without spin–orbit coupling or phonons, as the bare bands' conductivity masses, averaged over each edge's carriers at 300 K", "program": "Our DFT code and BoltzTraP2 26.3.1", "known_error": "We have no test with 4f electrons in the core, and in our tests against HSE06 with spin–orbit coupling, r²SCAN's mean masses were 8% off for the electrons of 12 semiconductors and 13% off for the holes of nine, which were mostly too light."}, "notes": ["A carrier's mass is the harmonic mean over directions.", "The distance to the next band is the least at one k-point, among the states within 0.1 eV of the edge.", "Spin–orbit coupling on its heavy atoms can change the masses markedly.", "Real 4f levels, which are left out, can lie within the gap, and then take the place of a band edge.", "Coordinates of k are in the reciprocal axes of the conventional cell.", "The remaining notes are on the crystal's structure and ground state.", "Pm is calculated as trivalent, with its 4f electrons held in the core, so their moment and levels are left out. Its PAW file is pslibrary's, regenerated with an added f projector that was set by agreement with VASP.", "The gap in r²SCAN is usually too narrow, but the 4f levels that are left out, above all Pr's and Tb's, can really lie inside a wide gap, and make the real one narrower still.", "The ground state's values with spin–orbit coupling are our DFT code's without it, plus the changes that VASP finds in r²SCAN, since our DFT code can't add it with our PAW files that hold 4f electrons in the core."], "values": {"electron_mass_mₑ": 1.4, "electron_masses_by_direction_mₑ": {"along b": 0.95, "at 6° from the normal to the ab plane": 1.4, "at 6° from a": 2.9}, "electron_density_of_states_mass_mₑ": 1.6, "effective_density_of_conduction_states_at_300_K_per_cm3": 4.9e+19, "conduction_bottom_at": "zone-boundary point k = (0, 0, 0.5)", "distance_to_the_next_conduction_band_eV": 0.55, "hole_mass_mₑ": 1.4, "hole_masses_by_direction_mₑ": {"along b": 0.64, "at 3° from c": 2.1, "at 3° from the normal to the bc plane": 16}, "hole_density_of_states_mass_mₑ": 3.2, "effective_density_of_valence_states_at_300_K_per_cm3": 1.4e+20, "valence_top_at": "near k = (0.24, 0, 0.06)", "distance_to_the_next_valence_band_eV": 0.29}, "structure": {"cell": {"a": 6.289, "b": 5.769, "c": 7.174, "beta": 91.83}, "sites": [["Ca", "2e", 0.1161, 0.25, 0.1495], ["Pm", "2e", 0.3178, 0.25, 0.5922], ["Re", "2e", 0.8168, 0.25, 0.6537], ["N", "2e", 0.0358, 0.25, 0.8277], ["N", "2e", 0.9274, 0.25, 0.4285], ["N", "4f", 0.3602, 0.5043, 0.324]], "relaxed_in": "r²SCAN", "starting_structure": "a calculated one from the Alexandria database"}, "ground_state": {"method": "r²SCAN", "program": "our DFT code", "energy_above_hull_meV_per_atom": 0, "magnetic_order_without_4f_moments": "none"}, "run_times": {"this_property": ["Our DFT code, r²SCAN single point with band energies, 5 runs (14 atoms, 36 k-points): from 13 s (bands at 63 k-points) to 17 s (bands at 287 k-points) on 16 vCPUs (Intel Xeon), summing to 78 s.", "BoltzTraP2, band interpolation and Boltzmann transport (14 atoms, 4 bands, 560 irreducible k-points): 7 s on 4 vCPUs (AMD EPYC).", "Together these used 21 vCPU-minutes."]}}